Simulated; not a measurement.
{"formula": "LiNiAlF6", "space_group": "P4_2nm", "property": "band gap", "method": {"name": "HSE06, without phonons or spin–orbit coupling", "program": "dft", "known_error": "In our tests on 44 magnetic insulators of 3d metals, HSE06 missed the measured gap, mostly an edge of absorption, by 0.7 eV on average, and was usually too wide."}, "notes": ["Whether the gap is direct is judged in the zone of the magnetic cell, which is twice as large as the crystal's primitive cell and folds its bands.", "Excitations within a partly filled d shell can absorb light far below this gap.", "The remaining notes are on the crystal's structure and ground state.", "r²SCAN+U can choose the wrong magnetic order, or give one to a crystal that really has none."], "structure": {"cell": {"a": 4.542, "c": 8.787}, "sites": [["Li", "2a", 0, 0, 0], ["Ni", "2a", 0, 0, 0.3287], ["Al", "2a", 0, 0, 0.6656], ["F", "4c", 0.19, 0.19, 0.5124], ["F", "4c", 0.1898, 0.1898, 0.8177], ["F", "4c", 0.217, 0.217, 0.1649]], "relaxed_in": "r²SCAN+U (U = 2.4 eV on Ni)", "starting_structure": "a calculated one from the Alexandria database"}, "values": {"band_gap_eV": 6.64, "gap_type": "direct", "least_direct_gap_eV": 6.64, "sizes_of_the_largest_moments_within_atomic_spheres_μB": {"Ni": 1.77}}, "ground_state": {"method": "r²SCAN+U", "program": "dft", "energy_above_hull_meV_per_atom": 0, "band_gap_eV": 5.5, "magnetic_order": "antiferromagnetic"}, "run_times": {"this_property": ["HSE06 single point with band energies (36 atoms, 16 k-points, bands at 5 k-points, spin-polarised): 95 s on 16 vCPUs (Intel Xeon)."]}}